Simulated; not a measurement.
{"formula": "Sr3Y3ScS8", "space_group": "R-3m", "property": "relaxed structure and formation energy", "method": {"name": "r²SCAN", "program": "dft", "known_error": "On compounds other than oxides and halides in our tests, it missed measured formation enthalpies by 0.06 eV per atom and volumes by 1.6% on average. Its competing phases and elements may have used any of our builds. Put on one zero, their energies agreed within 0.13 meV per atom in nine of ten, but about one magnetic run in fifty ended in another state."}, "notes": ["A learned potential took the relaxation's first steps, and DFT finished it. No distortion of lower symmetry was looked for, except any that an order of spins or orbitals brings, so the crystal may be unstable against one.", "The hull is built from a list of measured and predicted phases of these elements, in the same method. Most of those were relaxed by a learned potential and then loosely by DFT, which in a few left the potential's cell as it was.", "In our tests the cohesive energies of 22 transition metals missed by 0.4 eV per atom on average, and a compound carries its elements' errors in proportion.", "The states at the Fermi level are averaged over about 0.1 eV.", "A label such as S1 counts that element's sites, in the structure's order.", "Our list of phases has no other structure of this formula, so none was compared."], "structure": {"cell": {"a": 7.925, "c": 20.483}, "sites": [["Sr", "9d", 0.5, 0, 0.5], ["Y", "9e", 0.5, 0, 0], ["Sc", "3a", 0, 0, 0], ["S", "6c", 0, 0, 0.2567], ["S", "18h", 0.1606, 0.8394, 0.0726]], "relaxed_in": "r²SCAN", "before_relaxation": {"source": "a calculated one from the Alexandria database", "space_group": "R-3m", "cell": {"a": 7.944, "c": 20.567}, "sites": [["Sr", "9d", 0.5, 0, 0.5], ["Y", "9e", 0.5, 0, 0], ["Sc", "3a", 0, 0, 0], ["S", "6c", 0, 0, 0.2566], ["S", "18h", 0.1606, 0.8394, 0.0725]]}}, "values": {"formation_energy_eV_per_atom": -2.361, "energy_above_hull_meV_per_atom": 34, "cohesive_energy_eV_per_atom": 5.39, "band_gap_eV": 0.0, "states_at_fermi_level_per_eV_per_atom": 0.27, "unenhanced_sommerfeld_coefficient_mJ_per_K2_per_mol_of_atoms": 0.64, "density_g_per_cm3": 3.72, "volume_Å3_per_atom": 24.76, "magnetic_order": "none", "dimensions_of_bonding": 3, "is_polar": false, "nearest_neighbours_Å": {"Sc–S": 2.66, "Y–S": 2.76, "Sr–S": 2.94}, "neighbours": {"Sr": "6 S (2 at 2.94 and 4 at 2.96 Å) [SrS₆ octahedron, angles 80 to 100°]", "Y": "6 S (4 at 2.76 and 2 at 2.77 Å) [YS₆ octahedron, angles 84 to 96°]", "Sc": "6 S at 2.66 Å [ScS₆ octahedron]", "S1": "3 Y at 2.77 Å and 3 Sr at 2.94 Å", "S2": "1 Sc at 2.66 Å, 2 Y at 2.76 Å and 2 Sr at 2.96 Å"}, "shortest_distances_of_other_pairs_Å": {"Sr–Sr": 3.96, "Y–Y": 3.96, "Y–Sc": 3.96}, "lowest_mixture_of_other_formulas": [{"formula": "SrS", "space_group": "Fm-3m", "share_of_atoms": 0.311, "formation_energy_eV_per_atom": -2.464, "structure_is_from": "the Materials Project"}, {"formula": "SrY2S4", "space_group": "Pnma", "share_of_atoms": 0.311, "formation_energy_eV_per_atom": -2.462, "structure_is_from": "the Materials Project"}, {"formula": "Y5S6", "space_group": "C2/m", "share_of_atoms": 0.244, "formation_energy_eV_per_atom": -2.368, "structure_is_from": "Alexandria"}, {"formula": "ScS", "space_group": "P6_3/mmc", "share_of_atoms": 0.133, "formation_energy_eV_per_atom": -2.123, "structure_is_by_analogy": true}], "energy_above_that_mixture_meV_per_atom": 34}, "notes_on_the_results": {"notes": ["Through its 6 S, Sr shares edges with 4 Sr, 4 Y and 2 Sc, and corners with 6 Y. Through its 6 S, Y shares edges with 4 Sr, 4 Y and 2 Sc, and corners with 6 Sr. Through its 6 S, Sc shares edges with 6 Sr and 6 Y.", "The formation energy is relative to fcc Sr (ferromagnetic in r²SCAN, unlike the real metal; the moments lower that metal by about 8 meV per Sr atom), hcp Y (ferromagnetic in r²SCAN, unlike the real metal; the moments lower that metal by about 40 meV per Y atom), hcp Sc (ferromagnetic in r²SCAN, unlike the real metal; the moments lower that metal by about 40 meV per Sc atom) and orthorhombic S₈.", "No lower state came from starting with parallel spins.", "Its Fermi level lies about 0.9 eV above a gap of about 2.0 eV, with 2 electrons between them for every 15 atoms."]}, "run_times": {"relaxation_and_ground_state": ["The learned potential PET-MAD, first guess at the structure, which DFT may not use (15 atoms): 17 s on 4 vCPUs (AMD EPYC).", "r²SCAN single point, 4 runs (15 atoms): from 11 s (108 k-points, light settings) to 14 s (108 k-points, spin-polarised, light settings) on 4 vCPUs (AMD EPYC), summing to 51 s.", "r²SCAN single point (15 atoms, 320 k-points): 9 s on 16 vCPUs (AMD EPYC).", "r²SCAN relaxation (15 atoms, 5×5×5 k-mesh, 5 steps): 9 s on 16 vCPUs (AMD EPYC).", "r²SCAN single point with band energies (15 atoms, 5×5×5 k-mesh, bands at 90 k-points): 16 s on 16 vCPUs (AMD EPYC).", "Together these used 14 vCPU-minutes."]}}